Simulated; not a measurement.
{"formula": "FeAl(BO3)2", "space_group": "R-3", "property": "dielectric response", "method": {"name": "r²SCAN+U (U = 2.5 eV on Fe) finite displacements for the vibrations and the Born charges, by forces and Berry phases, and HSE06 perturbation theory for the electronic permittivity, at 0 K, in its magnetic order and averaged over that order's domains", "program": "dft", "known_error": "In our tests of this method on magnetic insulators in which HSE06 gave a value, most of them with a U, the electronic permittivity was typically 5% from the measured one (12 crystals, whose mean errors reached 10%), and the static one typically 7% (15, many measured at room temperature, whose mean errors reached 21%)."}, "notes": ["Perturbation theory here doesn't take r²SCAN with spin, so the electronic permittivity is HSE06's, on the same structure.", "The indices and the reflectance, at normal incidence, hold well below the gap and above the vibrations, and the polarisability is by Clausius and Mossotti's relation. A single permittivity is a mean over directions, and the single index and the reflectance follow from the mean electronic permittivity. The principal indices are listed lowest first, and the birefringence is their spread.", "Tensors have x along a and y in the plane of a and b, and a Born tensor is that of the atom at its site's listed position, with a row for each direction of the field.", "The listed frequencies are harmonic, at Γ and transverse, with each degenerate set given once. Stability away from Γ wasn't calculated.", "The remaining notes are on the crystal's structure and ground state.", "In our tests on oxides, the gap in r²SCAN with a U missed measured ones by 0.5 eV on average, and was about as often too wide as too narrow.", "r²SCAN+U can choose the wrong magnetic order, or give one to a crystal that really has none."], "values": {"static_permittivity": 10.6, "electronic_permittivity": 3.64, "ionic_permittivity": 6.97, "refractive_index": 1.91, "principal_refractive_indices": [1.848, 1.937, 1.937], "birefringence": 0.089, "reflectance_below_the_gap": 0.098, "electronic_polarisability_Å3_per_formula_unit": 9.46, "static_permittivity_tensor": [[10.6, 0, 0], [0, 10.6, 0], [0, 0, 10.6]], "electronic_permittivity_tensor": [[3.75, 0, 0], [0, 3.75, 0], [0, 0, 3.42]], "born_charges_e": [{"site": "Fe", "mean": 3.63, "tensor": [[3.71, 0.29, 0], [-0.29, 3.71, 0], [0, 0, 3.49]]}, {"site": "Al", "mean": 3.41, "tensor": [[3.27, 0.15, 0], [-0.15, 3.27, 0], [0, 0, 3.68]]}, {"site": "B", "mean": 2.36, "tensor": [[2.97, -0.45, 0], [0.45, 2.97, 0], [0, 0, 1.15]]}, {"site": "O", "mean": -1.96, "tensor": [[-2.05, 0.5, 0.48], [0.34, -2.26, 0.12], [0.38, 0.15, -1.58]]}], "infrared_active_frequencies_cm-1": [251, 273, 329, 436, 447, 451, 689, 698, 953, 1237], "permittivity_that_each_adds": [1.72, 1.65, 0.09, 0.09, 1.92, 0.29, 0.14, 0.37, 0.0, 0.68], "other_optical_frequencies_cm-1": [294, 407, 415, 517, 663, 749, 938, 1249], "highest_polar_longitudinal_frequency_cm-1": 1418}, "structure": {"cell": {"a": 4.551, "c": 14.162}, "sites": [["Fe", "3a", 0, 0, 0], ["Al", "3b", 0, 0, 0.5], ["B", "6c", 0, 0, 0.2462], ["O", "18f", 0.0141, 0.3093, 0.2468]], "relaxed_in": "r²SCAN+U (U = 2.5 eV on Fe)", "starting_structure": "a calculated one from the Alexandria database"}, "ground_state": {"method": "r²SCAN+U", "program": "dft", "energy_above_hull_meV_per_atom": 5, "magnetic_order": "antiferromagnetic"}, "notes_on_the_results": {"notes": ["Of the 6.97 that the ions add to the mean permittivity, 1.92 comes from the vibration at 447 cm⁻¹ (kinetic energy 69% Al and 26% O), 1.72 from that at 251 cm⁻¹ (58% Fe and 33% O) and 1.65 from that at 273 cm⁻¹ (52% Fe and 40% O). The polar vibrations' mean frequency, weighted by what each adds and taken over inverse squares, is 331 cm⁻¹.", "The lowest optical vibration's kinetic energy is 58% Fe and 33% O, and the highest one's 76% B and 24% O.", "The structure's symmetry forbids piezoelectricity.", "For comparison, the crystal was relaxed again and calculated wholly in PBEsol, with a U of 3.5 eV on Fe. Its volume there is 0.1% larger. Its gap on the k-mesh is then 2.11 eV. That gives a mean electronic permittivity of 4.31 and a static one of 11.8, with the lowest vibration at 239 cm⁻¹. That relaxation, and any run in PBEsol with phonons or Berry phases, count in this record's times, but not in its values."]}, "run_times": {"this_property": ["r²SCAN+U finite-difference Γ-point phonons with their ground state (20 atoms, 90 k-points, spin-polarised): 4.1 min on 16 vCPUs (Intel Xeon).", "r²SCAN+U single point with Berry-phase polarisation, 31 runs (20 atoms, 168 k-points, spin-polarised): 13 to 47 s each on 16 vCPUs, summing to 15 min.", "HSE06 single point (20 atoms, 32 k-points, spin-polarised): 21 s on 16 vCPUs (Intel Xeon).", "HSE06 DFPT permittivity and Born charges with their ground state (20 atoms, 32 k-points, further k-points of its own for the field's response, spin-polarised): 6.2 min on 16 vCPUs (Intel Xeon).", "PBEsol+U single point (20 atoms, 60 k-points, spin-polarised): 14 s on 4 vCPUs (AMD EPYC).", "PBEsol+U single point (20 atoms, 224 k-points, spin-polarised): 12 s on 16 vCPUs (AMD EPYC).", "PBEsol+U relaxation (20 atoms, 60 k-points, spin-polarised, 5 steps): 10 s on 16 vCPUs (AMD EPYC).", "PBEsol+U single point with band energies, 3 runs (20 atoms, 224 k-points, spin-polarised): from 11 s (bands at 15 k-points) to 18 s (bands at 195 k-points) on 16 vCPUs (AMD EPYC), summing to 46 s.", "PBEsol+U DFPT Γ-point phonons, permittivity and Born charges with their ground state (20 atoms, 90 k-points, further k-points of its own for the field's response, spin-polarised): 52 s on 16 vCPUs (Intel Xeon).", "Together these used 7.3 vCPU-hours."]}}